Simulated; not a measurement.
{"formula": "BaCaGaGeN", "space_group": "P2_1/m", "property": "plasma frequency and Fermi velocity", "method": {"name": "r²SCAN", "program": "The DFT code and BoltzTraP2 26.3.1", "known_error": "In our tests on 28 metals, its plasma frequencies missed the measured ones by 13% in the median and were mostly too high, most of all in the magnets Fe and FeSn, at 1.7 and 2.6 times the measured."}, "caution": "Some of these results are doubtful; see the notes after them.", "structure": {"cell": {"a": 6.963, "b": 4.037, "c": 8.703, "beta": 108.2}, "sites": [["Ba", "2e", 0.2128, 0.25, 0.4625], ["Ca", "2e", 0.1743, 0.25, 0.8783], ["Ga", "2e", 0.5385, 0.25, 0.2136], ["Ge", "2e", 0.6725, 0.25, 0.8224], ["N", "2e", 0.8237, 0.25, 0.3041]], "relaxed_in": "r²SCAN", "starting_structure": "a calculated one from the Open Quantum Materials Database"}, "values": {"plasma_frequency_eV": null, "rms_fermi_velocity_1e5_m_per_s": null, "resistivity_times_mean_free_path_1e-16_ohm_m2": null}, "ground_state": {"method": "r²SCAN", "program": "dft", "energy_above_hull_meV_per_atom": 61, "magnetic_order": "none"}, "notes_on_the_results": {"notes": ["BoltzTraP2 interpolated the bands from 650 irreducible k-points. The sums over the Fermi surface are at 300 K, without spin–orbit coupling. The plasma frequency is Drude's, unscreened. All electrons are taken to have one mean free path λ, which isn't calculated. Correlations that make electrons heavier are left out. The figures below failed a check, so they are only a guide, and aren't given as values.", "The plasma frequency is 0.38 eV along b, 0.18 at 2° from [101] and 0.12 at 11° from [10−1], with a root mean square of 0.25. The root-mean-square velocity is 2.24 × 10⁵ m/s. On their own k-mesh, these sums have 0.011 states per eV and atom at the Fermi level.", "The resistivity times λ is 966 × 10⁻¹⁶ Ω m² along b, 2800 at 2° from [101] and 6300 at 11° from [10−1], with a harmonic mean of 1900. A product of over 999 isn't given as a value, since it is only rough, and the k-mesh's noise can make it far too low.", "With under 0.02 states per eV and atom at the Fermi level the sums are unsure, since the k-meshes may miss or misjudge such small pockets of carriers. The valence and conduction bands overlap by next to nothing, if at all, so the number of carriers depends strongly on the temperature.", "A plasma frequency under 0.2 eV may be mostly the k-mesh's noise.", "The remaining notes are on the crystal's structure and ground state.", "The ground state's bands, in r²SCAN, touch or overlap only slightly, and that functional can close a real gap."]}, "run_times": {"this_property": ["r²SCAN single point with band energies, 5 runs (10 atoms, 96 k-points): from 9 s (bands at 95 k-points) to 21 s (bands at 650 k-points) on 16 vCPUs (AMD EPYC), summing to 63 s.", "BoltzTraP2, band interpolation and Boltzmann transport, 3 runs (10 atoms, 3 bands): from 4 s (95 irreducible k-points) to 5 s (650 irreducible k-points) on 4 vCPUs (Intel Xeon), summing to 13 s.", "Together these used 18 vCPU-minutes."]}}